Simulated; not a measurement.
{"formula": "MgCr2B6", "space_group": "Immm", "property": "magnetic ground state among collinear orders", "method": {"name": "r²SCAN", "program": "dft", "known_error": "On metals of V to Ni other than oxides and halides in our tests, it told rightly whether a magnet has a net moment or is an antiferromagnet in 82 of 96, made strong magnets' net moments 14% too large on average, and gave moments to 13 of 22 that have no magnetic order. Its competing phases and elements may have used any of our builds. Put on one zero, their energies agreed within 0.13 meV per atom in nine of ten, but about one magnetic run in fifty ended in another state."}, "notes": ["The moments are spins alone, and a site's is that within a sphere whose radius is about 0.4 of its atom's shortest bond.", "r²SCAN puts the magnetic metals Cr, Fe and Co too low in energy beside many of their compounds, so one that has been made can seem unstable, most of all where that element is among its competing phases.", "Plain r²SCAN's moments in the antiferromagnetic metals that we tested were about right where the measured ones are large, but 1 to 2 μB too high where those are about 2 μB or less. Plain r²SCAN also gives moments, small or large, to many metals that have no magnetic order."], "caution": "Some of these results are doubtful; see the notes after them.", "structure": {"cell": {"a": 2.976, "b": 6.695, "c": 8.073}, "sites": [["Mg", "2a", 0, 0, 0], ["Cr", "4j", 0.5, 0, 0.3364], ["B", "4h", 0, 0.1344, 0.5], ["B", "8l", 0, 0.2377, 0.3052]], "relaxed_in": "r²SCAN", "starting_structure": "a calculated one, made by putting other elements into a structure from the Materials Project or the Crystallography Open Database and relaxing it with the learned potential PET-OMat"}, "values": {"magnetic_order": "antiferromagnetic", "kind_of_order_is_decided_in_this_method": true, "net_moment_μB_per_formula_unit": 0.0, "site_moments_μB": {"Cr": [0.94, -0.94]}, "list_of_orders": [{"order": "the ground state's order (spins opposed in all of the Cr–Cr pairs at 2.67 Å and half at 3.90 Å)", "energy_meV_per_magnetic_atom": -4.2}, {"order": "no moments", "energy_meV_per_magnetic_atom": 0}]}, "ground_state": {"method": "r²SCAN", "program": "dft", "energy_above_hull_meV_per_atom": 71}, "notes_on_the_results": {"notes": ["By their coarse meshes of k-points, the list's energies can be several meV off.", "Spins are opposed in all of the Cr–Cr pairs at 2.64 Å and in all at 2.98 Å. DFT often gives a metal weak moments that the real one lacks, so this one's may not be real.", "This is the lowest state found from 17 collinear starts. The list's distances and energies, per Cr, are from rougher runs with fewer k-points, on the structure relaxed from parallel spins. With the two compared states relaxed and with the full k-points, this state lies 11.5 meV per Cr below the state without moments."]}}